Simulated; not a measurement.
{"formula": "Mg3(PO4)2", "space_group": "P2_1/c", "property": "relaxed structure and ground state", "method": {"name": "r²SCAN", "program": "ABINIT 10.8.3", "in_general": "The crystal is relaxed with density functional theory in ABINIT, a plane-wave PAW code, using r²SCAN, a meta-GGA functional, with spin. DFT starts from a learned potential's guess (PET-MAD or PET-OMat) where that lies near the starting structure, and from the starting structure too where the guess goes far. A few collinear magnetic orders are tried wherever a moment survives, and the relaxation keeps the starting symmetry unless such an order lowers it. All this is at 0 K, for perfectly ordered crystals, without zero-point energy, spin–orbit coupling, a Hubbard U or long-range dispersion forces. ABINIT's PAW files are the JTH set, which was made with PBE.", "caveats": ["With this program's PAW files, the formation energies of some oxides, nitrides and fluorides lay 0.04 to 0.07 eV per atom from another program's in tests."]}, "values": {"volume_Å3_per_atom": 12.23, "density_g_per_cm3": 2.74, "formation_energy_eV_per_atom": -2.827, "band_gap_eV": 5.92, "least_direct_gap_eV": 5.95, "magnetic_order": "none"}, "structure": {"cell": {"a": 5.091, "b": 8.224, "c": 8.86, "beta": 120.97}, "sites": [["Mg", "2a", 0, 0, 0], ["Mg", "4e", 0.012, 0.1436, 0.6077], ["P", "4e", 0.3363, 0.6951, 0.3011], ["O", "4e", 0.1825, 0.6357, 0.7394], ["O", "4e", 0.1917, 0.5752, 0.1452], ["O", "4e", 0.2603, 0.6451, 0.4418], ["O", "4e", 0.3173, 0.1985, 0.1234]], "relaxed_in": "r²SCAN", "starting_structure": "a measured one from the Crystallography Open Database", "before_relaxation": {"space_group": "P2_1/c", "cell": {"a": 5.071, "b": 8.282, "c": 8.832, "beta": 120.93}, "sites": [["Mg", "2a", 0, 0, 0], ["Mg", "4e", 0.0175, 0.1432, 0.6095], ["P", "4e", 0.3359, 0.6946, 0.3004], ["O", "4e", 0.1878, 0.6371, 0.7408], ["O", "4e", 0.1914, 0.5759, 0.1455], ["O", "4e", 0.2599, 0.6446, 0.4411], ["O", "4e", 0.3226, 0.1995, 0.1262]]}}, "measured": ["Measured at 296 K: a = 5.071 Å, b = 8.282 Å, c = 8.832 Å and β = 120.93° (Hong et al., Acta Crystallographica C, 2010; COD 2017953). The relaxed volume is the same. In the measured cell, the relaxed fractional coordinates put every atom within 0.03 Å of its measured place."], "notes_on_the_results": {"notes": ["Relaxed Mg₃(PO₄)₂: space group P2_1/c, 26 atoms in the primitive cell, 12.23 Å³ per atom, 2.74 g/cm³", "Neighbours: Mg1 has 6 O (2 at 2.04, 2 at 2.14 and 2 at 2.16 Å) [MgO₆ octahedron, angles 81 to 99°]. Mg2 has 5 O at 1.97 to 2.12 Å. P has 4 O (1 at 1.53, 2 at 1.54 and 1 at 1.55 Å). O1, O2, O3 and O4 have 1 P at 1.53 to 1.55 Å and 2 Mg at 1.97 to 2.16 Å. The shortest Mg–Mg distance is 3.00 Å.", "Formation energy: −2.827 eV per atom, from hcp Mg (space group P6_3/mmc), black P (space group Cmce; measured enthalpies usually start from red P or else from white P, which lies higher) and O₂ molecules.", "Magnetism: no moments survive from a start with parallel spins.", "Band gap (r²SCAN): 5.92 eV, indirect, from a point near k = (0, 0, 0.33) to Γ. At their nearest, the two edges' k-points lie 0.28 Å⁻¹ apart. The least direct gap is 5.95 eV, at Γ. Here k is in the reciprocal axes of the conventional cell."]}, "run_times": {"this_calculation": ["ABINIT, r²SCAN single point, 2 runs (26 atoms): 8.8 min (16 k-points, spin-polarised, light settings) and 9.1 min (72 k-points) on 16 vCPUs.", "The learned potential PET-OMat, finite-difference Hessian to precondition DFT's relaxation (26 atoms): 24 s on 4 vCPUs (AMD EPYC).", "ABINIT, r²SCAN relaxation (26 atoms, 16 k-points, 2 steps): 6.9 min on 16 vCPUs (AMD EPYC).", "ABINIT, r²SCAN single point with band energies (26 atoms, 36 k-points, bands at 107 k-points): 12 min on 16 vCPUs (AMD EPYC).", "Together these used 9.8 vCPU-hours."]}}